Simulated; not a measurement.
{"formula": "AlNbO4", "space_group": "C2/m", "property": "point defect", "of": {"defect": "interstitial H"}, "method": {"name": "DD-RSH-CAM supercell at one k-point, with the atoms held where r²SCAN left them after a search in PBEsol, and corrected for its size", "program": "VASP 6.6.1, with our DFT code for the band gap and the permittivities, and pydefect 0.10.1 for the correction"}, "notes": ["Charges from +1 to −1 were calculated, in a supercell of 96 atoms whose images lie 10.0 Å apart. There, at one mean-value k-point, away from Γ, VASP relaxed ten defect structures with PBEsol, and then, with r²SCAN, the best at each charge that the defect held. A relaxation stops, often at its first step in the second functional, once it is predicted to gain under 4 meV more in the first or 8 meV in the second, and that gain is counted. One that runs out of steps may have up to 50 meV left. The size correction (after Kumagai and Oba) uses a static permittivity of 8.0 to 14.4 by axis.", "VASP then ran DD-RSH-CAM on four of the defect's structures and on the perfect cell, with the atoms held. Those are the states that were stable in r²SCAN or might become so, and the hybrid hasn't tested any other charge. The valence-band top is the perfect cell's highest level, moved by r²SCAN's step from its k-point to the true top, and the gap of 6.2 eV is DD-RSH-CAM's by our DFT code. DD-RSH-CAM's share of exact exchange falls from 100% at short range to 26% at long range, which is the inverse of the crystal's electronic permittivity, and is half way between at 0.3 Å. Where a band edge is made of d levels whose shell isn't full, DD-RSH-CAM's gap can be far too wide: by 1 to 3 eV in the monoxides from MnO to NiO (Liu et al., 2020, J. Phys.: Condens. Matter 32, 015502). In our tests it is 0.7 eV too wide in TiO₂, whose shell is empty, and in LiCoO₂, whose cobalt has no moment, it is 6.5 eV where HSE06 gives 4.2.", "Only its likeliest places were calculated, so a lower one may have been missed. Only the nearest neighbours are listed, so longer bonds may be left out.", "The remaining notes are on the crystal's structure and ground state.", "A crystal with this formula and space group has been made, but this one began from another, predicted structure, and needn't have the same arrangement of atoms.", "In a wide-gap oxide of Ti, V, Nb, Ta, Mo or W, the gap in r²SCAN is typically 0 to 15% below the measured edge of absorption, by our tests."], "caution": "Some of these results are doubtful; see the notes after them.", "values": {"host_band_gap_eV": 6.23, "stable_charges": [1, 0, -1], "transition_levels": [{"charges": "+1/0", "above_valence_band_eV": 4.78, "below_conduction_band_eV": 1.45}, {"charges": "0/-1", "above_valence_band_eV": 5.79, "below_conduction_band_eV": 0.44}]}, "structure": {"cell": {"a": 11.828, "b": 3.769, "c": 6.611, "beta": 105.91}, "sites": [["Al", "4i", 0.0994, 0, 0.1814], ["Nb", "4i", 0.1905, 0, 0.7521], ["O", "4i", 0.0624, 0, 0.8778], ["O", "4i", 0.1291, 0, 0.4748], ["O", "4i", 0.2659, 0, 0.1721], ["O", "4i", 0.3651, 0, 0.8056]], "relaxed_in": "r²SCAN", "starting_structure": "a calculated one from the Materials Project"}, "ground_state": {"method": "r²SCAN", "program": "our DFT code", "energy_above_hull_meV_per_atom": 51, "magnetic_order": "none"}, "notes_on_the_results": {"notes": ["As the Fermi level rises through the gap, the defect's charge goes from +1 to 0, then −1. (+1/0) lies 4.78 eV above the valence-band top and 1.45 eV below the conduction-band bottom. (0/−1) lies 5.79 eV above the valence-band top and 0.44 eV below the conduction-band bottom.", "Counting from the valence-band top, the study from r²SCAN's energies, in HSE06's gap of 4.7 eV, has (+1/0) at 3.68 eV; (0/−1) unsettled at 4.43 eV. That puts (+1/0) 1.00 eV below HSE06's conduction-band bottom. That study's energy at a charge of 0 isn't plain r²SCAN's, whose self-interaction tends to spread a carrier. The trapped electron's energy is taken from its orbital, as calculated in the same structure without that carrier.", "At a charge of +1, it has 1 O at 0.99 Å. At a charge of 0, with one unpaired electron and 85% of the atoms' spin on one Nb, it has 1 O at 0.98 Å. At a charge of −1, it has 2 Nb at 2.02 Å and 3 O at 2.14 to 2.44 Å.", "At a charge of 0, DD-RSH-CAM leaves a force of 0.8 eV/Å, net of any in the perfect cell, on an atom, so that state might gain up to some tenths of an eV by relaxing. With self-interaction taken out, the study in r²SCAN traps an electron 1.00 eV from the conduction-band bottom, at a charge of 0. Methods can differ by half an eV or more on such a carrier, even on one structure.", "In the study in r²SCAN, the last electron at a charge of −1 is bound hardly more deeply, if at all, than one that traps itself in the perfect crystal, which gains 0.42 eV with its self-interaction avoided. So it may belong or pass to the host, and that charge may not be stable.", "The remaining notes are on the crystal's structure and ground state.", "The crystal lies 51 meV per atom above another structure of this formula, one from the Materials Project in space group C2/m too but with its atoms arranged differently."], "on_the_method": {"known_error": "This sort of defect wasn't checked systematically, but donors' levels deeper than 0.1 eV were 0.4 eV from measured ones on average, and anion vacancies' 0.2 eV."}}, "run_times": {"this_property": ["Our DFT code, r²SCAN DFPT permittivity and Born charges with their ground state (12 atoms, 72 k-points, further k-points of its own for the field's response): 9 s on 16 vCPUs (AMD EPYC).", "Our DFT code, RPA@r²SCAN dielectric matrix at one q-point with its ground state (12 atoms, 4 k-points, 1,272 empty bands, 150 eV screening cutoff): 21 s on 16 vCPUs (Intel Xeon).", "Our DFT code, DD-RSH-CAM single point (12 atoms, 36 k-points): 22 s on 16 vCPUs (Intel Xeon).", "Our DFT code, DD-RSH-CAM's screened stand-in single point with band energies (12 atoms, 36 k-points, bands at 4 k-points): 47 s on 16 vCPUs (Intel Xeon).", "Our DFT code, r²SCAN single point (12 atoms, 72 k-points): 9 s on 4 vCPUs (AMD EPYC).", "Our DFT code, HSE06 single point with band energies (12 atoms, 36 k-points, bands at 4 k-points): 29 s on 16 vCPUs (AMD EPYC).", "Our DFT code, r²SCAN single point with band energies (12 atoms, 128 k-points, bands at 4 k-points): 12 s on 4 vCPUs (AMD EPYC).", "Our DFT code, r²SCAN DFPT Γ-point phonons, permittivity and Born charges with their ground state (12 atoms, 72 k-points, further k-points of its own for the field's response): 18 s on 16 vCPUs (AMD EPYC).", "pydefect, finite-size charge corrections, 19 runs: 2 to 5 s each on 4 vCPUs, summing to 54 s.", "Its runs, timed or not, include those on the perfect crystal, and the semilocal search for the defect's structures."]}}